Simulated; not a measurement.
{"title": "On GaF₃(01-12) at its fivefold site, BCl₃ hands one Cl to one Ga atom that has 1 already, and leaves with one of the surface's halogen atoms", "sort": "barrier of a ligand exchange", "process": "A model of a step in thermal atomic layer etching. Materials and reagents are varied systematically, so this pair needn't be a known or workable etch.", "equation": "F* + BCl₃ → Cl* + BFCl₂", "notation": "A star marks what is bound to the surface. Each gas is the one written molecule, though some would condense or form dimers, as those of Al and Ga do strongly.", "surface": "GaF₃(01-12) at its fivefold site. The reacting atom is one of the top Ga atoms, chosen for its low coordination. Before any exchange it has 5 F as neighbours, of which no F is terminal. Only paths that hand the ligand to that atom were searched. It already carries 1 Cl in place of as many of the surface's F, in the lowest form that a search with the potential and DFT's relaxations found. That state may be metastable, since the learned potential met a form 0.21 eV below its own lowest, in which a ligand was no longer bonded to the reacting atom, and which DFT didn't calculate.", "series": [{"series": "On fluorides and fluorinated surfaces, BCl₃ hands one Cl to a metal atom that has 1 already, and leaves with one of the surface's halogen atoms", "what_changes": "the surface", "here": "GaF₃(01-12) at its fivefold site"}, {"series": "On GaF₃(01-12) at its fivefold site, a reagent hands one Cl to one Ga atom that has 1 already, and leaves with one of the surface's halogen atoms", "what_changes": "the reagent", "here": "BCl₃"}, {"series": "On GaF₃(01-12) at its fivefold site, BCl₃ hands one Cl after another to one Ga atom", "what_changes": "the number that the atom has already", "here": 1}], "method": {"slab": "The slab was cut from the crystal, at r²SCAN+rVV10's lattice, as a stoichiometric and nonpolar one whose ending the learned potential PET-MAD chose. Both its sides were relaxed in r²SCAN+rVV10 before its lowest atoms were held. For this record DFT relaxed all but the 56 held atoms of the slab's 192 (Ga₄₈ClF₁₄₃), in a periodic cell of 14.21 by 14.21 Å at 86° (2.01 nm²) that is 27.5 Å high.", "dft": "Plane-wave PAW DFT, with a cutoff of 570 eV (around which the plane waves fade out), the Γ point alone, Gaussian smearing of 0.02 eV and a dipole correction. Each gas is one molecule in a box, at the same cutoff. Structures were converged on r²SCAN+rVV10's own forces, to 0.03 eV/Å unless a doubt says otherwise, by our optimiser, in which a learned potential only chooses the next point. Each energy is then a single point with a search for lower electronic states, magnetic ones included. The values in HSE06-D3(BJ), rev-vdW-DF2, RPBE and ωB97M-V are such single points on r²SCAN+rVV10's structures, and not those methods' own minima or saddles. RPBE has no dispersion term, so can put a state that dispersion binds, as it does a large adsorbed molecule, far too high.", "search": "Paths were searched with the potential PET-MAD (PET-MAD-S 1.6, learned from r²SCAN without spin), with D3(BJ) added. From 48 choices of reacting atoms it relaxed 229 poses with the bonds half made, tried to climb from 32 of them to saddles, and drove the bonds from 52 other starts, and found 3 paths, repeats included. The choices were of these sorts: B goes to a terminal F that isn't bonded to that Ga atom; B goes to a bridging F of the same Ga atom; B goes to a bridging F that isn't bonded to that Ga atom. 3 of the lowest paths were then tried in DFT. Each saddle has a negative curvature in DFT, and was followed down on both sides. A lower path, or another reaction altogether, may exist. Where a path's products lie above its saddle, it was ranked mostly by their energy in the potential. The chosen path began with the reagent's centre already on the anion, so DFT also sought the way there, by drawing that bond apart.", "zero_point_terms": "They are harmonic, from the vibrations of 17 atoms at and around the reacting bonds, with all the others held.", "warnings": "The optimiser's points go through the program's interface for dynamics, which can warn of a trajectory's energy whenever the search jumps to an unrelated structure. A real change of electronic state at a given structure shows against its single point, and is then listed as a doubt."}, "known_errors": ["This sort missed our check against the temperatures at which chlorosilanes begin to exchange Cl for F on fluoride powders, which tests only an order. Over 14 cases, the path's highest point over the free reagent in r²SCAN+rVV10 put 16 of 22 like pairs (73%) in the measured order, where the mark was 75% and chance gives 50%. No other reagent or sort of surface was tested. Si(CH₃)₄, which doesn't react, lay above SiCl₄ on 5 of the 5 fluorides that have both values, where the mark was 5 of 6. No single step's measured barrier was found.", "A search with twice the effort and another seed led DFT to a highest saddle or a product over 0.1 eV lower in 8 of 28 repeated cases (by up to 1.19 eV), and to another sort of outcome in 3. On bare oxides alone, it found a lower one in 4 of 7. A finer k-mesh changed 14 cases' energies by 0.003 eV on average (0.4% of their mean size), and by at most 0.01.", "Molecules and crystals passed our check of the changes between like cases, against measured or tabulated enthalpies, which include the vibrations that these energies lack. r²SCAN+rVV10's mean errors, with their shares of the enthalpies' mean size, were 0.17 eV (5%) for 19 sublimations of halides, 0.10 eV (9%) for 13 gaseous dimers and adducts, 0.31 eV (33%) for 9 gas reactions that each exchange two to four F for Cl (half of it from InF₃ alone) and 0.33 eV (35%) for 4 reactions that form gaseous acetylacetonates. In the first two groups its values mostly lie above the enthalpies. On r²SCAN+rVV10's structures the four shares were 4, 8, 50 and 52% in HSE06-D3(BJ); 11, 10, 39 and 46% in rev-vdW-DF2; 43, 42, 41 and 53% in RPBE; 4, 5, 35 and 24% in ωB97M-V.", "Energies are electronic ones, extrapolated to no smearing, with no zero-point, thermal or entropy terms and no spin–orbit coupling. They hold for this slab and coverage, and the slab's size wasn't varied for this case.", "No deeper bound state was searched for in this case."], "doubts": ["Some of these results are doubtful; see the notes after them."], "reacting_bonds": {"site_and_mechanism": "B goes to a terminal F that isn't bonded to that Ga atom", "bonds_to_form": ["Cl195–Ga44", "B193–F182"], "bonds_to_break": ["B193–Cl195"], "bonds_free_to_break_or_stay": ["F182–Ga45"]}, "outcome": "Three saddles were found on the path.", "values": [{"quantity": "barrier, with further reactions", "definition": "The energy of saddle 2 less that of intermediate 1. It's the path's largest rise from a minimum to a later saddle. It isn't that of the equation as written, since other bonds have changed too (in saddle 2, Ga44–Cl192 parted; in intermediate 1, Ga44–Cl192 parted).", "eV": {"r²SCAN+rVV10": 0.32, "HSE06-D3(BJ)": 0.34, "rev-vdW-DF2": 0.33, "RPBE": 0.42, "ωB97M-V": 0.35}, "agreement": "The slab's 4 methods with dispersion span 0.03 eV, or 9% of r²SCAN+rVV10's value.", "zero_point_term_to_add_eV": {"r²SCAN+rVV10": 0.0}}, {"quantity": "saddle's energy from the gas, with further reactions", "definition": "The energy of saddle 2 less that of the reactants apart. It's negative where the saddle lies below the gas's level. It isn't that of the equation as written, since other bonds have changed too (in saddle 2, Ga44–Cl192 parted).", "eV": {"r²SCAN+rVV10": -0.99, "HSE06-D3(BJ)": -0.88, "rev-vdW-DF2": -0.69, "RPBE": 0.27, "ωB97M-V": -0.95}, "agreement": "The slab's 4 methods with dispersion agree on the sign, and span 0.30 eV, or 30% of r²SCAN+rVV10's value. RPBE, without dispersion, has the opposite sign to r²SCAN+rVV10.", "zero_point_term_to_add_eV": {"r²SCAN+rVV10": 0.04}}, {"quantity": "reverse barrier, with further reactions", "definition": "The energy of saddle 2 less that of intermediate 2. It's the largest such rise on the way back from the path's end. It isn't that of the equation as written, since other bonds have changed too (in saddle 2, Ga44–Cl192 parted; in intermediate 2, Ga44–Cl192 parted).", "eV": {"r²SCAN+rVV10": 0.26, "HSE06-D3(BJ)": 0.3, "rev-vdW-DF2": 0.27, "RPBE": 0.33, "ωB97M-V": 0.3}, "agreement": "The slab's 4 methods with dispersion span 0.04 eV, or 15% of r²SCAN+rVV10's value.", "zero_point_term_to_add_eV": {"r²SCAN+rVV10": 0.01}}, {"quantity": "adsorption energy", "definition": "The energy of the adsorbed complex less that of the reactants apart. It's negative where the gas binds. That state is a chemically bound adduct, with B193–F177 formed. Only places near the reacting sites were searched.", "eV": {"r²SCAN+rVV10": -1.21, "HSE06-D3(BJ)": -1.08, "rev-vdW-DF2": -0.9, "RPBE": 0.09, "ωB97M-V": -1.18}, "agreement": "The slab's 4 methods with dispersion agree on the sign, and span 0.31 eV, or 26% of r²SCAN+rVV10's value. RPBE, without dispersion, has the opposite sign to r²SCAN+rVV10.", "zero_point_term_to_add_eV": {"r²SCAN+rVV10": 0.03}}, {"quantity": "reaction energy, with further reactions", "definition": "The energy of the products apart less that of the reactants apart. It's negative where the step releases energy. The surface after was relaxed from this path's end, and may not be in its lowest form. It isn't that of the equation as written, since other bonds have changed too (in the surface after the step, Ga44–Cl192 parted).", "eV": {"r²SCAN+rVV10": -0.98, "HSE06-D3(BJ)": -1.07, "rev-vdW-DF2": -0.95, "RPBE": -0.95, "ωB97M-V": -1.05}, "agreement": "The slab's 4 methods with dispersion agree on the sign, and span 0.12 eV, or 12% of r²SCAN+rVV10's value. RPBE, without dispersion, has the same sign as r²SCAN+rVV10.", "zero_point_term_to_add_eV": {"r²SCAN+rVV10": 0.02}}, {"quantity": "reaction energy before anything leaves, with further reactions", "definition": "The energy of the path's end less that of the reactants apart. It isn't that of the equation as written, since other bonds have changed too (in the path's end, Ga44–Cl192 parted).", "eV": {"r²SCAN+rVV10": -1.18, "HSE06-D3(BJ)": -1.03, "rev-vdW-DF2": -0.89, "RPBE": 0.05, "ωB97M-V": -1.21}, "agreement": "The slab's 4 methods with dispersion agree on the sign, and span 0.32 eV, or 27% of r²SCAN+rVV10's value. RPBE, without dispersion, has the opposite sign to r²SCAN+rVV10.", "zero_point_term_to_add_eV": {"r²SCAN+rVV10": 0.05}}, {"quantity": "desorption energy of what leaves, with further reactions", "definition": "The energy of the products apart less that of the path's end. It includes the surface's relaxation afterwards, and no barrier to it was searched for. It isn't that of the equation as written, since other bonds have changed too (in the surface after the step, Ga44–Cl192 parted; in the path's end, Ga44–Cl192 parted).", "eV": {"r²SCAN+rVV10": 0.2, "HSE06-D3(BJ)": -0.03, "rev-vdW-DF2": -0.06, "RPBE": -1.0, "ωB97M-V": 0.15}, "agreement": "The slab's 4 methods with dispersion disagree on the sign, and span 0.26 eV, or 130% of r²SCAN+rVV10's value. RPBE, without dispersion, has the opposite sign to r²SCAN+rVV10.", "zero_point_term_to_add_eV": {"r²SCAN+rVV10": -0.03}}], "notes": ["Once the gas had left, the ligand moved to another atom, from Ga44 to Ga45.", "The bond B193–F182 is already made at the path's start, so the reagent is chemically bound there. Any barrier on the way into that adduct is unknown.", "No rate is given, since the barrier or the vibrations that were calculated don't support one."], "states": {"about": "All of these are r²SCAN+rVV10's, unless a key names another method. An atom's number is its place in the cell, and a bonded neighbour is any atom within about 1.3 times the sum of the covalent radii, which at a saddle can be a mere contact. Energies count from the surface before the step, with any arriving gas far away. An imaginary wavenumber is from DFT's curvature along a direction that the optimiser's model gave, so its size is a lower limit. Stiff vibrations are the harmonic ones above 1300 cm⁻¹, of the atoms around the reacting bonds alone. A slab's gap and edges are those of the whole thin slab at its k-points, surface states and underside included, so they aren't the material's own. Where a molecule has no bound empty level, its LUMO is a state of its box. The dipole is the whole cell's, and is positive where its positive end is on top.", "in_order": [{"state": "the surface before the step", "is": "a minimum", "lengths_Å": {"F182–Ga45": 1.74}, "bonded_neighbours_Å": {"Ga44": "F172 1.86, F175 1.88, F96 1.88, F173 1.91, F171 1.92, Cl192 2.53", "Ga45": "F182 1.74, F174 1.94, F175 1.94, F99 1.94, F170 1.95, F169 1.96", "F182": "Ga45 1.74"}, "bader_charges_e": {"Ga44": 2.17, "Ga45": 2.22, "F182": -0.72}, "gap_eV": {"r²SCAN+rVV10": 4.18, "HSE06-D3(BJ)": 5.29}, "band_edges_from_the_vacuum_eV": {"r²SCAN+rVV10": {"highest_filled": -9.69, "lowest_empty": -5.51}, "HSE06-D3(BJ)": {"highest_filled": -10.44, "lowest_empty": -5.14}}, "dipole_e_Å": 0.33}, {"state": "the arriving gas", "is": "a molecule of BCl₃", "lengths_Å": {"B193–Cl195": 1.74}, "bonded_neighbours_Å": {"B193": "Cl194 1.74, Cl195 1.74, Cl196 1.74", "Cl195": "B193 1.74"}, "bader_charges_e": {"B193": 2.12, "Cl195": -0.71}, "homo_lumo_gap_eV": {"r²SCAN+rVV10": 5.6, "HSE06-D3(BJ)": 6.52}}, {"state": "the adsorbed complex", "is": "a minimum off the path, the lowest that was found with the gas whole, which may lie at another site", "energy_eV": -1.21, "lengths_Å": {"B193–Cl195": 1.78, "B193–F177": 1.48, "Cl196–Ga29": 2.32}, "bonded_neighbours_Å": {"Ga29": "F135 1.88, F116 1.88, F77 1.88, F78 1.92, F97 1.93, Cl196 2.32", "F177": "B193 1.48, Ga15 1.92", "B193": "F177 1.48, Cl194 1.77, Cl195 1.78, Cl196 2.01", "Cl195": "B193 1.78", "Cl196": "B193 2.01, Ga29 2.32"}, "bader_charges_e": {"Ga29": 2.16, "F177": -0.83, "B193": 2.17, "Cl195": -0.71, "Cl196": -0.57, "sum over the atoms from the gas": 0.19}, "gap_eV": {"r²SCAN+rVV10": 2.84, "HSE06-D3(BJ)": 3.88}, "dipole_e_Å": 0.4, "other_bonds_since_the_reactants": "Ga29–Cl196 and F177–B193 formed"}, {"state": "the path's start", "is": "a minimum", "energy_eV": -1.16, "lengths_Å": {"Cl195–Ga44": 4.41, "B193–F182": 1.49, "B193–Cl195": 1.77, "F182–Ga45": 1.91}, "other_bonds_since_the_reactants": "Ga16–Cl196 formed"}, {"state": "saddle 1", "is": "a saddle", "energy_eV": -1.15, "lengths_Å": {"Cl195–Ga44": 4.41, "B193–F182": 1.5, "B193–Cl195": 1.77, "F182–Ga45": 1.91}, "angles_deg": {"B193–Cl195–Ga44": 88, "Cl195–B193–F182": 108, "Ga45–F182–B193": 144}, "imaginary_wavenumber_per_cm": 58, "bonded_neighbours_Å": {"Ga44": "F172 1.84, F96 1.86, F171 1.87, F173 1.88, F175 1.90, Cl192 2.81", "Ga45": "F99 1.86, F174 1.89, F169 1.90, F170 1.90, F175 1.90, F182 1.91", "F182": "B193 1.50, Ga45 1.91", "B193": "F182 1.50, Cl195 1.77, Cl194 1.77, Cl196 2.01", "Cl195": "B193 1.77"}, "bader_charges_e": {"Ga44": 2.19, "Ga45": 2.25, "F182": -0.83, "B193": 2.17, "Cl195": -0.7}, "gap_eV": {"r²SCAN+rVV10": 2.8, "HSE06-D3(BJ)": 3.83}, "dipole_e_Å": 0.34, "other_bonds_since_the_reactants": "Ga16–Cl196 formed"}, {"state": "intermediate 1", "is": "a minimum", "energy_eV": -1.3, "lengths_Å": {"Cl195–Ga44": 4.43, "B193–F182": 1.5, "B193–Cl195": 1.77, "F182–Ga45": 1.91}, "bonded_neighbours_Å": {"Ga44": "F173 1.82, F96 1.83, F171 1.84, F172 1.84, F175 1.88", "Ga45": "F99 1.86, F174 1.89, F170 1.89, F169 1.90, F175 1.91, F182 1.91", "F182": "B193 1.50, Ga45 1.91", "B193": "F182 1.50, Cl195 1.77, Cl194 1.77, Cl196 2.01", "Cl195": "B193 1.77"}, "bader_charges_e": {"Ga44": 2.22, "Ga45": 2.25, "F182": -0.83, "B193": 2.17, "Cl195": -0.7}, "gap_eV": {"r²SCAN+rVV10": 2.79, "HSE06-D3(BJ)": 3.82}, "dipole_e_Å": 0.19, "other_bonds_since_the_reactants": "Ga16–Cl196 formed, and Ga44–Cl192 parted"}, {"state": "saddle 2", "is": "a saddle", "energy_eV": -0.99, "lengths_Å": {"Cl195–Ga44": 2.82, "B193–F182": 1.44, "B193–Cl195": 1.86, "F182–Ga45": 1.95}, "angles_deg": {"B193–Cl195–Ga44": 116, "Cl195–B193–F182": 106, "Ga45–F182–B193": 137}, "imaginary_wavenumber_per_cm": 47, "bonded_neighbours_Å": {"Ga44": "F96 1.83, F172 1.85, F171 1.86, F173 1.87, F175 1.89, Cl195 2.82", "Ga45": "F99 1.87, F169 1.88, F174 1.88, F175 1.88, F170 1.88, F182 1.95", "F182": "B193 1.44, Ga45 1.95", "B193": "F182 1.44, Cl194 1.76, Cl195 1.86, Cl196 2.00", "Cl195": "B193 1.86, Ga44 2.82"}, "bader_charges_e": {"Ga44": 2.2, "Ga45": 2.25, "F182": -0.83, "B193": 2.16, "Cl195": -0.66}, "gap_eV": {"r²SCAN+rVV10": 3.29, "HSE06-D3(BJ)": 4.31}, "dipole_e_Å": 0.36, "other_bonds_since_the_reactants": "Ga16–Cl196 formed, and Ga44–Cl192 parted"}, {"state": "intermediate 2", "is": "a minimum", "energy_eV": -1.25, "lengths_Å": {"Cl195–Ga44": 2.32, "B193–F182": 1.48, "B193–Cl195": 2.03, "F182–Ga45": 1.92}, "bonded_neighbours_Å": {"Ga44": "F96 1.87, F172 1.88, F171 1.88, F173 1.92, F175 1.94, Cl195 2.32", "Ga45": "F175 1.85, F174 1.89, F170 1.89, F99 1.89, F169 1.90, F182 1.92", "F182": "B193 1.48, Ga45 1.92", "B193": "F182 1.48, Cl194 1.77, Cl196 1.77, Cl195 2.03", "Cl195": "B193 2.03, Ga44 2.32"}, "bader_charges_e": {"Ga44": 2.16, "Ga45": 2.26, "F182": -0.83, "B193": 2.17, "Cl195": -0.58}, "gap_eV": {"r²SCAN+rVV10": 2.86, "HSE06-D3(BJ)": 3.89}, "dipole_e_Å": 0.21, "other_bonds_since_the_reactants": "Ga44–Cl192 parted"}, {"state": "saddle 3", "is": "a saddle", "energy_eV": -1.1, "lengths_Å": {"Cl195–Ga44": 2.18, "B193–F182": 1.37, "B193–Cl195": 3.15, "F182–Ga45": 2.09}, "angles_deg": {"B193–Cl195–Ga44": 112, "Cl195–B193–F182": 72, "Ga45–F182–B193": 150}, "imaginary_wavenumber_per_cm": 30, "bonded_neighbours_Å": {"Ga44": "F172 1.89, F96 1.90, F171 1.91, F173 1.97, F175 2.00, Cl195 2.18", "Ga45": "F175 1.82, F169 1.87, F174 1.88, F99 1.88, F170 1.88, F182 2.09", "F182": "B193 1.37, Ga45 2.09", "B193": "F182 1.37, Cl194 1.71, Cl196 1.73", "Cl195": "Ga44 2.18"}, "bader_charges_e": {"Ga44": 2.12, "Ga45": 2.25, "F182": -0.85, "B193": 2.26, "Cl195": -0.6}, "gap_eV": {"r²SCAN+rVV10": 2.81, "HSE06-D3(BJ)": 3.83}, "dipole_e_Å": 0.71, "other_bonds_since_the_reactants": "Ga44–Cl192 parted"}, {"state": "the path's end", "is": "a minimum", "energy_eV": -1.18, "lengths_Å": {"Cl195–Ga44": 2.17, "B193–F182": 1.35, "B193–Cl195": 3.6, "F182–Ga45": 2.13}, "bonded_neighbours_Å": {"Ga44": "F172 1.89, F96 1.91, F171 1.92, F173 1.97, F175 2.00, Cl195 2.17", "Ga45": "F175 1.82, F169 1.86, F99 1.87, F174 1.88, F170 1.89, F182 2.13", "F182": "B193 1.35, Ga45 2.13", "B193": "F182 1.35, Cl194 1.70, Cl196 1.75", "Cl195": "Ga44 2.17"}, "bader_charges_e": {"Ga44": 2.11, "Ga45": 2.24, "F182": -0.84, "B193": 2.26, "Cl195": -0.6}, "gap_eV": {"r²SCAN+rVV10": 2.74, "HSE06-D3(BJ)": 3.77}, "dipole_e_Å": 0.85, "other_bonds_since_the_reactants": "Ga16–Cl196 formed, and Ga44–Cl192 parted"}, {"state": "the surface after the step", "is": "a minimum", "lengths_Å": {"Cl195–Ga44": 3.89}, "bonded_neighbours_Å": {"Ga44": "F173 1.83, F96 1.84, F172 1.84, F171 1.85, F175 1.85", "Ga45": "F174 1.93, F170 1.94, F99 1.95, F175 1.96, F169 1.99, Cl195 2.14", "Cl195": "Ga45 2.14"}, "bader_charges_e": {"Ga44": 2.22, "Ga45": 2.1, "Cl195": -0.56}, "gap_eV": {"r²SCAN+rVV10": 3.33, "HSE06-D3(BJ)": 4.39}, "band_edges_from_the_vacuum_eV": {"r²SCAN+rVV10": {"highest_filled": -8.96, "lowest_empty": -5.62}, "HSE06-D3(BJ)": {"highest_filled": -9.64, "lowest_empty": -5.25}}, "dipole_e_Å": 0.17, "other_bonds_since_the_reactants": "Ga45–Cl195 formed, and Ga44–Cl192 parted"}, {"state": "the leaving gas", "is": "a molecule of BCl₂F", "lengths_Å": {"B193–F182": 1.31}, "stiff_vibrations_per_cm": [1323], "bonded_neighbours_Å": {"F182": "B193 1.31", "B193": "F182 1.31, Cl194 1.74, Cl196 1.74"}, "bader_charges_e": {"F182": -0.84, "B193": 2.27}, "homo_lumo_gap_eV": {"r²SCAN+rVV10": 6.59, "HSE06-D3(BJ)": 7.53}}]}, "structures": {"about": "Positions in Å of the reacting groups and the atoms that hold them, with the vacuum along +z. The minima and saddles are r²SCAN+rVV10's. The slab is periodic in its plane, so two bonded atoms may be printed a cell apart.", "the path's start": "Ga16 -2.50 4.20 14.95; Ga44 1.34 7.85 14.83; Ga45 1.04 4.23 14.91; F96 -0.39 7.37 15.37; F99 -0.70 4.63 14.40; F169 1.37 3.63 13.14; F170 0.55 2.46 15.40; F171 3.01 8.23 14.00; F172 0.94 9.58 15.35; F173 0.65 8.09 13.07; F174 2.83 3.80 15.37; F175 1.66 5.98 14.53; F182 0.68 4.84 16.68; Cl192 3.04 7.90 16.69; B193 -0.23 4.68 17.85; Cl194 0.51 3.56 19.01; Cl195 -0.74 6.29 18.39; Cl196 -1.81 3.68 17.11", "saddle 1": "Ga16 -2.51 4.20 14.96; Ga44 1.29 7.85 14.77; Ga45 1.04 4.22 14.93; F96 -0.41 7.38 15.36; F99 -0.70 4.63 14.42; F169 1.36 3.65 13.15; F170 0.55 2.45 15.41; F171 2.98 8.20 14.05; F172 0.98 9.55 15.39; F173 0.62 8.11 13.04; F174 2.83 3.79 15.36; F175 1.64 5.99 14.58; F182 0.69 4.80 16.71; Cl192 3.26 8.00 16.78; B193 -0.26 4.67 17.87; Cl194 0.46 3.59 19.07; Cl195 -0.77 6.30 18.35; Cl196 -1.82 3.67 17.11", "saddle 2": "Ga16 -2.50 4.28 14.96; Ga44 1.10 7.69 14.87; Ga45 1.07 4.07 14.90; F96 -0.66 7.26 15.13; F99 -0.67 4.58 14.47; F169 1.36 3.57 13.12; F170 0.54 2.33 15.37; F171 2.90 8.02 14.58; F172 0.92 9.43 15.48; F173 0.68 8.09 13.08; F174 2.87 3.70 15.30; F175 1.56 5.87 14.63; F182 0.96 4.33 16.83; Cl192 4.37 8.35 17.21; B193 0.16 5.09 17.75; Cl194 0.36 4.55 19.41; Cl195 0.64 6.87 17.52; Cl196 -1.70 4.55 17.25", "saddle 3": "Ga16 -2.64 4.23 14.73; Ga44 1.23 7.71 15.08; Ga45 1.05 4.10 14.92; F96 -0.61 7.27 15.27; F99 -0.78 4.52 14.75; F169 1.27 3.54 13.15; F170 0.55 2.36 15.42; F171 3.02 8.07 14.51; F172 0.88 9.56 15.34; F173 0.76 8.02 13.19; F174 2.83 3.78 15.40; F175 1.49 5.82 14.50; F182 0.85 4.32 16.99; Cl192 4.78 8.66 17.10; B193 0.09 4.65 18.08; Cl194 0.88 4.74 19.59; Cl195 1.62 7.24 17.17; Cl196 -1.62 4.76 17.86", "the path's end": "Ga16 -2.62 4.21 14.77; Ga44 1.25 7.73 15.07; Ga45 1.04 4.13 14.86; F96 -0.58 7.26 15.29; F99 -0.76 4.54 14.58; F169 1.32 3.52 13.12; F170 0.54 2.40 15.42; F171 3.04 8.11 14.47; F172 0.88 9.57 15.33; F173 0.76 8.03 13.19; F174 2.80 3.82 15.44; F175 1.52 5.84 14.46; F182 0.58 4.50 16.90; Cl192 4.84 8.75 17.06; B193 -0.37 4.44 17.87; Cl194 0.04 4.88 19.46; Cl195 1.74 7.27 17.13; Cl196 -1.94 3.81 17.43"}, "notes_on_the_results": {"doubts": ["By intermediate 1, Ga44–Cl192 parted too. The equation doesn't show that, and the energies include it.", "By saddle 2, Ga44–Cl192 parted too. The equation doesn't show that, so the barrier may be partly another reaction's.", "The scan of the way into the adduct rose to about the highest given state's energy or above, and the way in from beyond its end wasn't calculated. So a higher saddle further out isn't ruled out."]}, "run_times": ["search for low forms with the learned potential PET-MAD and D3(BJ), 2 runs (192 atoms): 2,351 to 2,413 s each on 16 vCPUs (AMD EPYC).", "r²SCAN+rVV10 relaxation, with the learned potential PET-MAD choosing the steps, 10 runs (192 to 196 atoms): 59 to 394 s each on 16 vCPUs (AMD EPYC, Intel Xeon).", "r²SCAN+rVV10 single point, with a search for lower electronic states, 17 runs (192 to 196 atoms): 106 to 382 s each on 16 vCPUs (AMD EPYC, AMD EPYC 9755, Intel Xeon, Intel Xeon 6975P-C).", "search for a molecule's low forms with the learned potential OrbMol-v2, 2 runs (4 atoms): 10 to 11 s each on 8 vCPUs (AMD EPYC).", "search for the step's paths with the learned potential PET-MAD and D3(BJ) (196 atoms): 12,207 s on 16 vCPUs (Intel Xeon).", "r²SCAN+rVV10 relaxation of a molecule in the DFT code, with the learned potential PET-MAD choosing the steps, 3 runs (4 atoms): 17 to 20 s each on 8 vCPUs (AMD EPYC, Intel Xeon).", "r²SCAN+rVV10 single point of a molecule in the DFT code, with a search for lower electronic states, 5 runs (4 atoms): 17 to 38 s each on 8 vCPUs (AMD EPYC).", "r²SCAN+rVV10 search for saddles and their ends in the DFT code, with the learned potential PET-MAD choosing the steps, 4 runs (196 atoms): 1,228 to 6,839 s each on 16 vCPUs (AMD EPYC, Intel Xeon).", "rev-vdW-DF2 single point of a molecule in the DFT code, with a search for lower electronic states, 4 runs (4 atoms): 12 to 36 s each on 8 vCPUs (AMD EPYC, Intel Xeon).", "RPBE single point of a molecule in the DFT code, with a search for lower electronic states, 4 runs (4 atoms): 7 to 18 s each on 8 vCPUs (AMD EPYC, Intel Xeon).", "HSE06-D3(BJ) single point of a molecule in the DFT code, with a search for lower electronic states, 4 runs (4 atoms): 13 to 36 s each on 8 vCPUs (AMD EPYC).", "ωB97M-V single point of a molecule in the DFT code, with a search for lower electronic states, 4 runs (4 atoms): 33 to 93 s each on 8 vCPUs (AMD EPYC, Intel Xeon).", "rev-vdW-DF2 single point, with a search for lower electronic states, 5 runs (192 to 196 atoms): 71 to 125 s each on 16 vCPUs (AMD EPYC, Intel Xeon).", "RPBE single point, with a search for lower electronic states, 5 runs (192 to 196 atoms): 50 to 127 s each on 16 vCPUs (AMD EPYC, Intel Xeon).", "HSE06-D3(BJ) single point, with a search for lower electronic states, 2 runs (192 to 196 atoms): 22 to 30 s each on one H100.", "ωB97M-V single point, with a search for lower electronic states, 2 runs (192 to 196 atoms): 58 to 64 s each on one H100.", "rev-vdW-DF2 single points on 7 structures in the DFT code, with a search for lower electronic states (196 atoms): 924 s on 16 vCPUs (AMD EPYC).", "RPBE single points on 7 structures in the DFT code, with a search for lower electronic states (196 atoms): 613 s on 16 vCPUs (AMD EPYC).", "HSE06-D3(BJ) single points on 7 structures in the DFT code, with a search for lower electronic states (196 atoms): 152 s on one H100.", "ωB97M-V single points on 7 structures in the DFT code, with a search for lower electronic states (196 atoms): 401 s on one H100.", "r²SCAN+rVV10 force constants by finite differences in the DFT code, 9 runs (192 to 196 atoms): 1,317 to 5,389 s each on 16 vCPUs (AMD EPYC, Intel Xeon).", "r²SCAN+rVV10 force constants by finite differences in the DFT code, 2 runs (4 atoms): 57 to 74 s each on 8 vCPUs (AMD EPYC).", "HSE06-D3(BJ) single point, with a search for lower electronic states, 3 runs (192 atoms): 20 to 22 s each on one H200.", "ωB97M-V single point, with a search for lower electronic states, 3 runs (192 atoms): 55 to 58 s each on one H200.", "r²SCAN+rVV10 relaxation of a molecule in the DFT code, with the learned potential OrbMol-v2 choosing the steps, 2 runs (4 atoms): 14 to 22 s each on 16 vCPUs (AMD EPYC)."]}